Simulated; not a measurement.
{"material": "amorphous SiO₂/largely crystalline HfO₂ with an oxide layer of Rb", "family": "dipole layers between amorphous silica and largely crystalline hafnia", "design": {"dopant": "Rb", "codopant": null, "share": 50}, "added_cations_1e14_per_cm2": {"Rb": 7.26}, "method": "Learned potentials made this structure. NEP89 quenched the two films, and PET-MAD relaxed them, and then, with every mass set to 25 u, melted the middle of the stack at 5000 K, held it at 3200 K for 4.5 ps, cooled it to 1400 K in 9 ps and then to 100 K, and relaxed it. r²SCAN at 500 eV (PAW, Γ point, dipole correction) then relaxed it for up to 12 steps, towards 0.12 eV/Å. Atoms tagged 0 stayed where the potentials put them, and those tagged 2 moved as one body. The undoped stacks' and crystalline oxides' values were calculated beforehand in the DFT code, with the same PAW files. A threshold shift is the vacuum step of a blank, which is the same stack with a layer of HfO₂, less this stack's.", "check_against_measurements": "This method missed its check: for six elements, differences between mean shifts were 0.32 V off, where 0.25 was allowed and predicting no change gives 0.44. That supports a large change's direction, and not its size. The other quantities are unchecked. No measured shift was compared for Rb.", "limits": "There is no silicon channel, gate metal or fixed charge, and the layer was put at the interface by hand. The potentials have no explicit long-range electrostatics. PET-MAD's energies favour large dipoles more than r²SCAN's do, so it probably exaggerates differences between layers. The slab's free faces can set its gap. The melt's height is fixed by an assumed volume for each oxide, which the added thickness mostly repeats.", "note": "This is one small glass. Its step scatters from glass to glass by 0.6 to 1.2 V, depending on the layer, so only the mean of many is a prediction. A state's shares are as the DFT code divides it among the atoms, and another division would give other shares.", "zero_of_the_shifts": "The blank only adds HfO₂ to HfO₂, which should shift nothing, yet its vacuum step lies 0.26 ± 0.05 V from that of the stack with no layer, for an unknown cause. So the zero of these shifts is unsure by about that much, and those from the blank were mostly more negative than the measured ones.", "threshold_shift_of_all_cells_V": {"mean": -2.166, "standard_error": 0.126, "cells": 112, "mean_from_the_stack_with_no_layer": -1.906}, "left_out_of_the_mean_because": "the gap was under 0.2 eV", "r2SCAN": {"vacuum_step_hafnia_less_silica_eV": 3.647, "slab_gap_eV": 0.054, "highest_filled_state_shares": {"O": 0.93, "Si": 0.0, "Hf": 0.04, "Rb": 0.03}, "lowest_empty_state_shares": {"O": 0.58, "Si": 0.38, "Hf": 0.0, "Rb": 0.05}, "threshold_shift_V": -5.035, "largest_force_left_eV_per_angstrom": 0.088, "dopants": {"Rb": {"effective_coordination_number": 4.09, "oxygen_bond_angstrom": 2.748, "share_of_its_oxygens_on_Si": 0.42, "share_of_its_oxygens_on_Hf": 0.58}}, "Si_O_Si_bridges": 46, "oxygens_on_one_Si": 3, "O_O_bonds": 0}, "structure_from_the_learned_potentials": {"cell_angstrom": [10.5, 10.5, 29.0], "elements": "O O O Si O O Si Si O O O O O O Si O O Si Si O O O Si O O Si Si Si Si O O O Si Si O O O O O O O O O Si O Si O O O O O O Si Si Si O Si O Si O Si O O Si O Si Si O O O O O O O Hf O O O Hf O O O Hf O O O O Hf Hf Hf O Hf Hf Hf O Hf Hf O Hf O Hf Hf O O O Hf Hf O O O O O Hf O O O Hf O O O Hf Hf O Hf O Hf Hf O O O O O O O O O Hf O O O O O O O Rb Rb Rb Rb Rb Rb O O O Rb Rb O", "tags": "001010111011001110000110000011110101011110001100110011000111111100001100212122211211121222112121112111212212211112122212222121111112221122221212111111111111", "positions_angstrom": [[1.993, 1.491, 8.644], [4.124, 2.274, 7.248], [1.529, 9.584, 11.782], [9.264, 4.665, 5.723], [8.798, 8.832, 9.651], [5.684, 2.677, 5.216], [4.799, 9.02, 9.012], [4.152, 5.216, 12.108], [8.176, 0.751, 10.232], [8.797, 4.752, 7.278], [7.418, 6.862, 10.652], [0.608, 5.548, 9.075], [2.145, 7.383, 7.708], [10.11, 0.345, 8.4], [6.177, 6.233, 9.781], [9.577, 8.1, 11.962], [3.471, 3.59, 9.459], [0.971, 0.713, 7.637], [4.201, 2.12, 5.642], [4.209, 0.537, 5.28], [8.827, 8.846, 5.733], [3.79, 3.543, 11.944], [2.621, 3.79, 10.82], [0.707, 1.694, 6.354], [6.186, 9.282, 5.712], [2.077, 8.446, 6.475], [9.853, 7.606, 6.043], [4.667, 9.713, 6.1], [5.169, 10.389, 11.523], [1.29, 7.161, 12.662], [2.481, 5.395, 11.344], [6.719, 4.893, 8.894], [0.854, 7.152, 8.672], [10.402, 4.473, 10.067], [7.365, 2.613, 7.347], [5.103, 5.602, 10.823], [4.688, 10.034, 7.689], [3.313, 8.964, 9.736], [10.28, 5.253, 11.508], [0.868, 7.938, 10.046], [4.342, 5.806, 13.495], [10.065, 7.369, 7.669], [2.804, 2.816, 5.069], [7.881, 3.848, 8.265], [3.711, 0.69, 11.134], [7.822, 0.423, 11.858], [1.689, 9.894, 7.08], [1.978, 3.761, 7.346], [1.09, 3.34, 10.511], [5.466, 7.489, 8.935], [3.549, 8.567, 5.8], [7.71, 10.076, 7.736], [3.027, 9.682, 11.182], [1.094, 5.555, 12.491], [2.926, 2.761, 8.215], [8.186, 3.61, 5.05], [1.425, 3.113, 5.96], [5.707, 9.897, 10.043], [8.246, 8.209, 11.029], [7.407, 9.292, 11.896], [8.7, 10.301, 8.997], [8.807, 0.945, 12.919], [6.235, 0.936, 12.107], [0.644, 8.198, 11.618], [9.304, 6.249, 5.307], [7.235, 2.443, 5.725], [7.643, 9.903, 6.126], [7.726, 0.898, 5.434], [9.029, 3.697, 9.517], [1.281, 4.643, 13.716], [0.268, 4.088, 5.39], [0.856, 7.983, 5.491], [8.329, 4.819, 23.897], [9.463, 8.275, 20.268], [1.785, 3.066, 23.521], [1.496, 6.257, 18.182], [8.327, 1.32, 23.893], [0.314, 10.068, 22.136], [9.7, 8.317, 22.422], [0.669, 8.459, 16.524], [9.488, 6.465, 18.28], [0.312, 3.069, 22.134], [5.578, 8.304, 18.747], [6.928, 1.231, 19.988], [9.474, 4.846, 20.354], [3.036, 10.074, 21.938], [4.229, 8.256, 20.334], [1.786, 10.068, 23.523], [1.786, 6.566, 23.517], [7.036, 6.567, 23.525], [5.962, 4.825, 16.357], [3.008, 3.214, 19.785], [4.452, 8.319, 22.42], [2.949, 9.983, 19.821], [3.08, 8.319, 23.889], [8.131, 10.066, 19.774], [8.099, 6.594, 19.805], [6.937, 8.334, 20.214], [7.032, 3.067, 23.522], [0.096, 1.376, 16.252], [7.998, 2.993, 19.769], [0.268, 4.747, 18.835], [0.637, 1.318, 23.949], [4.188, 3.225, 18.194], [3.08, 4.817, 23.888], [9.7, 1.318, 22.422], [0.032, 1.415, 18.165], [5.889, 8.321, 23.95], [5.562, 3.066, 22.132], [6.747, 9.93, 18.176], [9.479, 1.343, 20.216], [5.301, 1.256, 16.361], [5.48, 1.253, 18.235], [3.038, 6.569, 21.934], [4.263, 6.625, 18.251], [5.564, 6.569, 22.135], [4.447, 1.317, 22.422], [0.639, 4.82, 23.947], [1.762, 8.296, 19.703], [8.288, 10.068, 21.939], [7.035, 10.068, 23.522], [9.698, 4.818, 22.422], [8.33, 8.318, 23.895], [5.626, 4.825, 18.223], [0.639, 8.315, 23.948], [2.877, 6.519, 19.736], [0.228, 8.157, 18.342], [3.96, 1.352, 20.199], [1.717, 4.841, 20.246], [4.214, 9.876, 18.295], [7.01, 4.83, 19.84], [8.286, 6.568, 21.939], [0.314, 6.567, 22.128], [5.888, 4.817, 23.946], [6.703, 2.932, 18.199], [1.398, 3.01, 18.547], [4.451, 4.817, 22.418], [5.886, 1.317, 23.948], [3.033, 3.063, 21.935], [3.078, 1.319, 23.898], [4.232, 4.844, 20.262], [8.284, 3.071, 21.938], [1.612, 0.333, 18.72], [5.566, 10.069, 22.129], [8.037, 6.342, 15.899], [8.98, 9.823, 15.556], [5.782, 2.317, 9.788], [0.61, 1.999, 13.683], [7.596, 2.648, 15.681], [2.651, 10.404, 16.139], [9.37, 3.232, 18.241], [6.808, 6.784, 18.186], [9.517, 9.995, 18.264], [2.665, 6.683, 15.708], [3.912, 3.402, 15.384], [4.284, 9.159, 12.179]]}, "structure_after_r2SCAN": {"cell_angstrom": [10.5, 10.5, 29.0], "elements": "O O O Si O O Si Si O O O O O O Si O O Si Si O O O Si O O Si Si Si Si O O O Si Si O O O O O O O O O Si O Si O O O O O O Si Si Si O Si O Si O Si O O Si O Si Si O O O O O O O Hf O O O Hf O O O Hf O O O O Hf Hf Hf O Hf Hf Hf O Hf Hf O Hf O Hf Hf O O O Hf Hf O O O O O Hf O O O Hf O O O Hf Hf O Hf O Hf Hf O O O O O O O O O Hf O O O O O O O Rb Rb Rb Rb Rb Rb O O O Rb Rb O", "tags": "001010111011001110000110000011110101011110001100110011000111111100001100212122211211121222112121112111212212211112122212222121111112221122221212111111111111", "positions_angstrom": [[1.993, 1.491, 8.644], [4.124, 2.274, 7.248], [1.602, 9.543, 11.815], [9.264, 4.665, 5.723], [8.816, 8.826, 9.622], [5.684, 2.677, 5.216], [4.837, 9.074, 9.038], [4.1, 5.373, 12.034], [8.176, 0.747, 10.233], [8.797, 4.752, 7.278], [7.461, 6.844, 10.606], [0.595, 5.547, 9.031], [2.145, 7.383, 7.708], [10.11, 0.345, 8.4], [6.198, 6.28, 9.729], [9.613, 8.083, 11.928], [3.502, 3.509, 9.495], [0.971, 0.713, 7.637], [4.201, 2.12, 5.642], [4.209, 0.537, 5.28], [8.827, 8.846, 5.733], [3.79, 3.679, 11.968], [2.618, 3.816, 10.829], [0.707, 1.694, 6.354], [6.186, 9.282, 5.712], [2.077, 8.446, 6.475], [9.853, 7.606, 6.043], [4.667, 9.713, 6.1], [5.253, 10.392, 11.547], [1.291, 7.114, 12.663], [2.476, 5.461, 11.21], [6.734, 4.942, 8.834], [0.854, 7.152, 8.672], [10.405, 4.478, 10.049], [7.365, 2.613, 7.347], [5.097, 5.64, 10.728], [4.688, 10.034, 7.689], [3.363, 8.988, 9.769], [10.255, 5.292, 11.452], [0.895, 7.933, 10.045], [4.338, 6.109, 13.334], [10.065, 7.369, 7.669], [2.804, 2.816, 5.069], [7.881, 3.848, 8.265], [3.78, 0.698, 11.208], [7.909, 0.367, 11.882], [1.689, 9.894, 7.08], [1.978, 3.761, 7.346], [1.097, 3.365, 10.461], [5.52, 7.555, 8.894], [3.549, 8.567, 5.8], [7.71, 10.076, 7.736], [3.103, 9.681, 11.244], [1.09, 5.526, 12.431], [2.926, 2.761, 8.215], [8.186, 3.61, 5.05], [1.425, 3.113, 5.96], [5.75, 9.968, 10.031], [8.286, 8.187, 11.006], [7.433, 9.254, 11.858], [8.693, 10.309, 9.009], [8.999, 0.867, 12.834], [6.331, 0.88, 12.2], [0.686, 8.186, 11.636], [9.304, 6.249, 5.307], [7.235, 2.443, 5.725], [7.643, 9.903, 6.126], [7.726, 0.898, 5.434], [9.021, 3.705, 9.507], [1.361, 4.446, 13.478], [0.268, 4.088, 5.39], [0.856, 7.983, 5.491], [8.718, 4.45, 23.819], [9.849, 7.877, 20.159], [2.174, 2.698, 23.443], [1.849, 5.91, 18.13], [8.716, 0.951, 23.815], [0.702, 9.699, 22.058], [10.089, 7.948, 22.345], [0.888, 8.037, 16.398], [9.83, 6.064, 18.191], [0.7, 2.7, 22.056], [5.959, 7.937, 18.686], [7.315, 0.856, 19.857], [9.828, 4.47, 20.275], [3.425, 9.706, 21.86], [4.6, 7.899, 20.246], [2.175, 9.699, 23.446], [2.175, 6.197, 23.439], [7.425, 6.198, 23.447], [6.218, 4.498, 16.272], [3.379, 2.832, 19.706], [4.841, 7.95, 22.342], [3.353, 9.639, 19.75], [3.469, 7.951, 23.812], [8.526, 9.683, 19.719], [8.466, 6.217, 19.753], [7.315, 7.963, 20.14], [7.422, 2.698, 23.444], [0.331, 1.002, 16.224], [8.376, 2.652, 19.719], [0.644, 4.386, 18.785], [1.026, 0.95, 23.872], [4.552, 2.814, 18.096], [3.469, 4.448, 23.81], [10.088, 0.949, 22.344], [0.407, 1.076, 18.16], [6.278, 7.952, 23.872], [5.951, 2.698, 22.054], [7.168, 9.529, 18.084], [9.863, 1.002, 20.12], [5.815, 0.87, 16.277], [5.887, 0.884, 18.195], [3.427, 6.2, 21.856], [4.617, 6.273, 18.189], [5.953, 6.2, 22.057], [4.836, 0.948, 22.344], [1.028, 4.451, 23.869], [2.156, 7.981, 19.54], [8.676, 9.699, 21.861], [7.424, 9.699, 23.444], [10.087, 4.449, 22.344], [8.719, 7.949, 23.817], [5.97, 4.469, 18.202], [1.028, 7.946, 23.87], [3.243, 6.171, 19.687], [0.566, 7.746, 18.269], [4.398, 0.988, 20.103], [2.095, 4.474, 20.175], [4.607, 9.516, 18.194], [7.357, 4.476, 19.791], [8.675, 6.199, 21.861], [0.703, 6.198, 22.05], [6.277, 4.449, 23.869], [7.06, 2.611, 18.147], [1.775, 2.688, 18.427], [4.84, 4.448, 22.34], [6.275, 0.948, 23.87], [3.422, 2.694, 21.857], [3.468, 0.95, 23.82], [4.609, 4.462, 20.123], [8.673, 2.702, 21.86], [2.065, 0.095, 18.664], [5.955, 9.7, 22.051], [8.416, 5.999, 15.874], [8.965, 9.547, 15.793], [6.015, 2.894, 10.606], [0.836, 1.75, 13.856], [8.062, 2.428, 15.763], [2.909, 9.98, 16.104], [9.729, 2.886, 18.17], [7.162, 6.399, 18.114], [9.952, 9.632, 18.25], [3.12, 6.366, 15.846], [4.299, 2.91, 15.455], [4.382, 9.142, 12.179]]}, "run_times": ["melt and quench of 2 cells with the learned potential PET-MAD, 64 runs (156 atoms): 2,021 to 5,232 s each on 4 vCPUs (AMD EPYC, Intel Xeon).", "r²SCAN relaxation, 121 runs (156 atoms): 140 to 1,164 s each on 16 vCPUs (AMD EPYC, Intel Xeon).", "HSE06 single point, 4 runs (156 atoms): 389 to 1,005 s each on 16 vCPUs (AMD EPYC, Intel Xeon)."]}